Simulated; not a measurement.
{"formula": "MnO2", "space_group": "C2/m", "property": "lattice thermal conductivity", "of": {"temperature_K": 600}, "method": {"name": "the phonons' Boltzmann equation with three-phonon, four-phonon and isotope scattering but none by spins, and wave-like tunnelling between branches, on forces from r²SCAN+U", "program": "The DFT code, phono3py 4.13 and FourPhonon 1.3, with our own scripts for the force constants", "known_error": "In our test of r²SCAN near 300 K on 44 crystals that are bonded in three dimensions, it lay typically 13% above single crystals' measured values and 50% above polycrystals', and one in ten was off by a factor of 2. None of those was a metal or a magnet, or held hydrogen."}, "notes": ["The conductivity is a mean over directions, for the perfect lattice as it is at 0 K, whether or not that survives to this temperature.", "The force constants were fitted to the forces in 158 randomly displaced supercells, with Born charges found by perturbation theory with PBEsol+U, on the crystal as relaxed in that, with a U of 3.9 eV on Mn.", "The forces are those of the ferrimagnetic state that was calculated, at 0 K. Heat that the spins carry is left out, and so is their scattering of phonons. That scattering would lower the lattice's part, above all where the spins are disordered. In our test at 300 K, MnF₂, MnO and MnTe, and NiO and Fe₂O₃ with a U, came out at 0.7 to 1.4 times their measured conductivities, but Cr₂O₃ at 3.4 times.", "The strongest bonds set the cubic forces' share, which says little of a loosely held atom.", "The carriers' medians are weighted by the heat that each mode carries, and that of the free path needn't be the product of the other two. These medians follow whichever modes still carry the heat, so more scattering can raise them.", "The carriers' speed along a direction is only its part that way, and the figures that name no direction are of the mean.", "Branches are counted from the lowest at each wavevector.", "The phonons' mesh has 1,122 wavevectors, and a listed mode's share of the heat is that of all its equivalent wavevectors together. The modes nearest Γ also stand for the longer waves that the mesh misses, so their shares, and those of the lowest frequencies, depend on the mesh.", "Tunnelling between branches is in the conductivity, and is left out of the shares of the heat and of the medians.", "The grains' walls are taken to scatter every phonon. The values by axis within one grain have the bulk crystal's tunnelling.", "An element's sites are numbered in the order in which the structure lists them.", "The heat capacity and the diffusivity too are the vibrations' alone.", "Wavevectors q are in the reciprocal axes of the conventional cell.", "The remaining notes are on the crystal's structure and ground state.", "In our tests on oxides, the gap in r²SCAN with a U missed measured ones by 0.5 eV on average, and was about as often too wide as too narrow.", "r²SCAN+U can choose the wrong magnetic order, or give one to a crystal that really has none."], "structure": {"cell": {"a": 13.619, "b": 2.87, "c": 4.467, "beta": 92.57}, "sites": [["Mn", "2a", 0, 0, 0], ["Mn", "4i", 0.3412, 0, 0.4788], ["O", "4i", 0.0994, 0, 0.3104], ["O", "4i", 0.2281, 0, 0.7148], ["O", "4i", 0.4378, 0, 0.1873]], "relaxed_in": "r²SCAN+U (U = 1.7 eV on Mn)", "starting_structure": "a calculated one from the Materials Project"}, "values": {"conductivity_W_per_m_K": 24, "conductivity_by_axis_W_per_m_K": {"a": 17, "b": 40, "c": 15}, "isotopically_pure_conductivity_W_per_m_K": 24, "conductivity_in_100_nm_grains_W_per_m_K": 16, "conductivity_by_axis_within_one_100_nm_grain_W_per_m_K": {"a": 11, "b": 28, "c": 8.9}, "frequency_below_which_heat_is_carried_in_100_nm_grains_cm-1": {"50%": 166, "90%": 343}, "percent_of_heat_by_the_lowest_three_branches_in_100_nm_grains": 61, "lattice_thermal_diffusivity_mm2_per_s": 6.2, "isochoric_heat_capacity_MJ_per_m3_K": 3.85, "heat_carriers": {"median_free_path_nm": 34, "median_speed_km_per_s": 4.4, "median_lifetime_ps": 7.2, "percent_of_heat_capacity_that_carries_half_the_heat": 1.9}, "heat_carriers_along_the_best_direction": {"median_speed_km_per_s": 3.9, "median_lifetime_ps": 5.2, "percent_of_heat_capacity_that_carries_half_the_heat": 1.9}, "heat_carriers_along_the_worst_direction": {"median_speed_km_per_s": 3.0, "median_lifetime_ps": 11, "percent_of_heat_capacity_that_carries_half_the_heat": 0.5}, "frequency_below_which_heat_is_carried_cm-1": {"50%": 129, "90%": 307}, "percent_of_heat_by_frequency_cm-1": {"0 to 50": 15, "50 to 100": 23, "100 to 150": 21, "150 to 200": 14, "200 to 250": 11, "250 to 300": 7, "300 to 350": 4, "350 to 400": 3, "over 400": 4}, "percent_of_heat_by_branch": {"1": 26, "2": 24, "3": 21, "4": 5, "5": 5, "6": 3, "7 to 27": 15}, "modes_that_carry_the_most_heat": [{"branch": 3, "at": "q = (0, 1/17, 0)", "equivalent_wavevectors": 2, "frequency_cm-1": 67, "speed_km_per_s": 9.7, "lifetime_ps": 37, "percent_of_heat": 2.2}, {"branch": 3, "at": "q = (0, 1/17, 1/11)", "equivalent_wavevectors": 4, "frequency_cm-1": 80, "speed_km_per_s": 8.8, "lifetime_ps": 24, "percent_of_heat": 2.0}, {"branch": 3, "at": "q = (0, 0, 1/11)", "equivalent_wavevectors": 2, "frequency_cm-1": 43, "speed_km_per_s": 6.4, "lifetime_ps": 70, "percent_of_heat": 1.8}, {"branch": 2, "at": "q = (0, 0, 1/11)", "equivalent_wavevectors": 2, "frequency_cm-1": 31, "speed_km_per_s": 4.5, "lifetime_ps": 110, "percent_of_heat": 1.4}, {"branch": 2, "at": "q = (0, 1/17, 0)", "equivalent_wavevectors": 2, "frequency_cm-1": 38, "speed_km_per_s": 5.6, "lifetime_ps": 72, "percent_of_heat": 1.4}, {"branch": 2, "at": "q = (1/3, 0, 0)", "equivalent_wavevectors": 2, "frequency_cm-1": 45, "speed_km_per_s": 5.4, "lifetime_ps": 54, "percent_of_heat": 1.3}, {"branch": 3, "at": "q = (1/3, 1/17, 0)", "equivalent_wavevectors": 4, "frequency_cm-1": 96, "speed_km_per_s": 9.0, "lifetime_ps": 12, "percent_of_heat": 1.2}, {"branch": 1, "at": "q = (0, 1/17, 1/11)", "equivalent_wavevectors": 4, "frequency_cm-1": 40, "speed_km_per_s": 4.3, "lifetime_ps": 58, "percent_of_heat": 1.2}], "heat_capacity_weighted_anharmonic_linewidth_percent_of_frequency": 1.2, "cubic_forces_at_classical_thermal_displacements_percent_of_harmonic": 17, "four_phonon_percent_of_heat_carrying_phonons_scattering": 6, "tunnelling_percent_of_conductivity": 2}, "ground_state": {"method": "r²SCAN+U", "program": "dft", "energy_above_hull_meV_per_atom": 0, "magnetic_order": "ferrimagnetic"}, "notes_on_the_results": {"notes": ["The conductivity would be 7% higher without four-phonon scattering, and 3% lower in the relaxation-time approximation.", "Our own correction for the longest sound waves, which phono3py's mesh samples poorly, gives 10% of the conductivity.", "By the fitted force constants, the lowest optical mode at Γ is 132 cm⁻¹, with 83% of its kinetic energy on O (44% on O1 and 35% on O3) and 17% on Mn (17% on Mn2); and the lowest mode of the waves that double the cell, at the zone-boundary point q = (1, 0, 0), is 74 cm⁻¹, moving the atoms mostly along c, with 58% of its kinetic energy on Mn (33% on Mn2 and 25% on Mn1) and 42% on O (18% on O1 and 18% on O3).", "A separate calculation of its harmonic spectrum, by frozen waves, found no imaginary mode at its own wavevectors."]}, "run_times": {"this_property": ["Drawing of randomly displaced supercells: 3 s on 4 vCPUs (AMD EPYC).", "r²SCAN+U single point, 160 runs (spin-polarised): from 10 s (27 atoms, 3×3×3 k-mesh) to 49 s (45 atoms, 36 k-points) on 16 vCPUs (AMD EPYC), summing to 51 min.", "r²SCAN+U single point, 2 runs (27 atoms, 16 k-points, spin-polarised): 26 s each on 4 vCPUs (AMD EPYC).", "PBEsol+U single point, 3 runs (9 atoms, spin-polarised): from 8 s (135 k-points) to 20 s (450 k-points) on 4 vCPUs (AMD EPYC), summing to 46 s.", "PBEsol+U relaxation (9 atoms, 240 k-points, spin-polarised, 5 steps): 7 s on 16 vCPUs (AMD EPYC).", "PBEsol+U single point with band energies (9 atoms, 450 k-points, bands at 349 k-points, spin-polarised): 13 s on 16 vCPUs (AMD EPYC).", "PBEsol+U single point with band energies (9 atoms, 450 k-points, bands at 22 k-points, spin-polarised): 21 s on 4 vCPUs (AMD EPYC).", "PBEsol+U DFPT permittivity and Born charges with their ground state (9 atoms, 288 k-points, 288-point k-mesh for the field's response in a reduced basis, 768-point k-mesh for the sum of the electric susceptibility, spin-polarised): 3.0 min on 16 vCPUs (AMD EPYC).", "phono3py and FourPhonon, phonon Boltzmann transport with three-phonon scattering and randomly sampled four-phonon processes, after a fit of force constants to given forces (9 atoms, 1,122 three-phonon q-points): 6.8 min on 16 vCPUs (AMD EPYC).", "Together these used 16 vCPU-hours."]}}